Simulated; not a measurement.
{"formula": "Cu2FeSnS4", "space_group": "I-42m", "property": "piezoelectric response", "method": {"name": "r²SCAN, from the Berry phases and stresses of strained cells, the Born charges and the vibrations at Γ, at 0 K, with those charges from Berry phases, and with the electronic permittivity in PBEsol+U (U = 3.5 eV on Fe), in its magnetic order and averaged over that order's domains", "program": "dft", "known_error": "In our tests of r²SCAN on three crystals like wurtzite, d₃₃ was 2 to 20% from the measured one, and a soft crystal's coefficients, or those whose electrons' and atoms' parts largely cancel, can be much further off; none of those tests was on a magnet."}, "notes": ["The coefficients are the independent ones of one structural domain, in Voigt's notation, with x along a and y in the plane of a and b. e is for a held strain, and d for a free crystal.", "The values leave out spin–orbit coupling.", "The remaining notes are on the crystal's structure and ground state.", "r²SCAN can choose the wrong magnetic order, or give one to a crystal that really has none."], "caution": "Some of these results are doubtful; see the notes after them.", "structure": {"cell": {"a": 5.448, "c": 10.623}, "sites": [["Cu", "4d", 0, 0.5, 0.25], ["Fe", "2a", 0, 0, 0], ["Sn", "2b", 0, 0, 0.5], ["S", "8i", 0.2391, 0.2391, 0.1321]], "relaxed_in": "r²SCAN", "starting_structure": "a measured one from the Crystallography Open Database"}, "values": {"largest_longitudinal_e_C_per_m2": 0.09, "largest_longitudinal_d_pC_per_N": 1.0, "largest_shear_d_pC_per_N": 2.1, "size_of_hydrostatic_d_pC_per_N": 0.0, "largest_longitudinal_g_mV_m_per_N": 8.6, "largest_thickness_coupling_k2_percent": 0.0, "largest_shear_thickness_coupling_k2_percent": 0.1, "largest_clamped_film_e31f_C_per_m2": 0.1, "largest_harvesting_figure_GPa": 0.1, "e_C_per_m2": {"e14": 0.07, "e36": 0.1}, "d_pC_per_N": {"d14": 1.6, "d36": 2.1}, "elastic_constants_GPa": {"C11": 101, "C12": 70.0, "C13": 62.7, "C33": 97.7, "C44": 39.7, "C66": 46.6}}, "ground_state": {"method": "r²SCAN", "program": "dft", "energy_above_hull_meV_per_atom": 21, "magnetic_order": "antiferromagnetic"}, "notes_on_the_results": {"notes": ["Perturbation theory here doesn't take r²SCAN with spin, so the electronic permittivity, on which k² and g rest in part, is PBEsol+U's. HSE06 gave no electronic permittivity. The response to a field didn't converge with the k-points of our usual mesh, and no finer one was run. So PBEsol stood in for HSE06, with a U of 3.5 eV on Fe. In our tests PBEsol+U's value was 8 to 34% above HSE06's in seven magnets, and 81% in one with a narrow gap, so it doesn't compare well with another crystal's in HSE06.", "The longitudinal e is largest in size along (x, y, z) = (0.58, 0.58, 0.58), at +0.09 C/m². Of that, −0.64 comes from the electrons with the atoms held, and +0.73 from the atoms' shifts.", "A plate's most nearly longitudinal thickness vibration has a coupling k² of under 0.1%, however the plate is cut. A shear thickness vibration's k² is up to 0.1%, with the normal along (x, y, z) = (0.69, 0.00, 0.73). Its motion is along (x, y, z) = (0.00, 1.00, 0.00), with an e of 0.08 C/m² in size and a stiffness at zero field of 42.9 GPa. The static permittivity along that normal is 13.2.", "In a film that its substrate holds in the plane, the transverse coefficient e₃₁,f, which is the charge on its faces for a stretch in the plane, is up to 0.10 C/m² in size, with the film's normal along c. With that normal, e₃₁,f is −0.10 C/m² for a stretch along (x, y, z) = (0.71, −0.71, 0.00), against +0.10 for one across that. Of the −0.10, +0.52 comes from the electrons with the atoms held, and −0.62 from the atoms' shifts, to which the vibration at 302 cm⁻¹ (57% S and 35% Fe, by kinetic energy) gives −0.47. The harvesting figure e₃₁,f²/ε is up to 0.1 GPa, with the normal along c, where the film's relative permittivity is 12.8.", "In size, the largest longitudinal d is 1.0 pC/N, along (x, y, z) = (0.58, 0.58, 0.58). The largest voltage coefficient g of a plate with electrodes on its faces, which is d over the free crystal's permittivity, both along its normal, is 8.6 mV m/N, along (x, y, z) = (0.57, 0.57, 0.58). The largest shear coefficient of any cut is 2.1 pC/N in size, with the field along c, and the shear in the plane normal to the field. The crystal isn't polar, so an equal pressure on all sides gives no polarisation.", "The electrons' and the atoms' parts largely cancel, so e and the figures that follow from it are rough.", "For comparison, the crystal was relaxed again and calculated wholly in PBEsol, with a U of 3.5 eV on Fe. Its volume there is 1.3% smaller. That gives a largest longitudinal e of 0.10 C/m² and d of 1.3 pC/N. That relaxation, and any run in PBEsol with phonons or Berry phases, count in this record's times, but not in its values.", "The remaining notes are on the crystal's structure and ground state.", "Without a U, the gap in r²SCAN of a compound with moments on an open d shell can be several times too narrow."]}, "run_times": {"this_property": ["r²SCAN finite-difference Γ-point phonons with their ground state (16 atoms, 128 k-points, spin-polarised): 29 min on 16 vCPUs (Intel Xeon).", "r²SCAN single point with Berry-phase polarisation, 25 runs (16 atoms, spin-polarised): from 1.7 min (180 k-points) to 5.4 min (294 k-points) on 16 vCPUs, summing to 87 min.", "HSE06 single point (16 atoms, 36 k-points, spin-polarised): 97 s on 16 vCPUs (AMD EPYC).", "HSE06 DFPT permittivity and Born charges with their ground state (16 atoms, 36 k-points, spin-polarised): 46 min on 32 vCPUs (AMD EPYC).", "PBEsol+U single point, 8 runs (16 atoms, spin-polarised): from 8 s (16 k-points, light settings) to 53 s (128 k-points) on 4 vCPUs (AMD EPYC), summing to 3.2 min.", "PBEsol+U search for the lowest filling of the orbitals, 3 runs (16 atoms, 8 k-points, spin-polarised, light settings): 10 to 28 s each on 4 vCPUs (AMD EPYC), summing to 49 s.", "PBEsol+U single point with band energies, 2 runs (16 atoms, 128 k-points, bands at 76 k-points, spin-polarised): 42 to 44 s each on 16 vCPUs (AMD EPYC).", "PBEsol+U single point with band energies, 2 runs (16 atoms, 128 k-points, bands at 4 k-points, spin-polarised): 42 to 48 s each on 4 vCPUs (AMD EPYC).", "PBEsol+U DFPT permittivity and Born charges with their ground state, 3 runs (16 atoms, spin-polarised): from 6.5 min (128 k-points, 1,024-point k-mesh for the field's response in a reduced basis) to 52 min (480 k-points) on 32 vCPUs, summing to 99 min.", "PBEsol+U relaxation (16 atoms, 60 k-points, spin-polarised, 6 steps): 31 s on 16 vCPUs (AMD EPYC).", "PBEsol+U DFPT Γ-point phonons, permittivity and Born charges with their ground state (16 atoms, 128 k-points, 1,024-point k-mesh for the field's response in a reduced basis, spin-polarised): 27 min on 32 vCPUs (AMD EPYC).", "PBEsol+U single point with Berry-phase polarisation, 7 runs (16 atoms, 294 k-points, spin-polarised): 3.0 to 4.5 min each on 16 vCPUs (AMD EPYC), summing to 25 min.", "Together these used 131 vCPU-hours."]}}